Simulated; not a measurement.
{"formula": "Sb2Te3", "space_group": "R-3m", "property": "a dopant's or impurity's charge states, levels and formation energy", "of": {"defect": "Ta on Sb's site"}, "series": ["Guests on Sb's site in Sb2Te3 (R-3m)", "Ta on Sb's site in different crystals"], "results": {"r²SCAN+rVV10": {"method": {"name": "r²SCAN+rVV10 supercell at one k-point, searched from several starting structures in PBEsol, corrected for its size, and set against HSE06's band edges, with the energies of the states that are stable or nearly so from a larger supercell of 95 atoms at four k-points", "program": "VASP 6.6.1 for the supercells and the alignment of the band edges, and our DFT code for the host's permittivities, gap in HSE06 and competing phases, with our own scripts for the search, the relaxations and the size correction", "known_error": "As it's run here, against 33 measured levels of 4d and 5d metals on a site (21 in Si or Ge), this method was 0.18 eV off on average, or 14% of the gap (35% at worst), and mostly too high, where guessing mid-gap is 26% off. Any that it didn't find in the gap (5) count as at its edge. That passed our mark. For impurities of all sorts it missed our pass mark in Ge, since it lacked over a fifth of the levels and it often mistook the change from one guest to another: 29 levels were 24% of the gap off on average, and mostly too high. The tests of the method as it's run here weren't blind: the calculation, and our rules for which values count, were refined after results on those cases had been seen, though nothing was fitted to them. Formation energies were checked only for 8 interstitial 3d metals in Si, and were 0.43 eV (16%) from measured ones on average, and mostly too low.", "formation_energies": "They are VASP's, all lowered by 0.01 eV, which is our DFT code's difference from it on single points at a charge of +2, each with its own elements. That is because VASP's PAW files here are lighter."}, "values": {"host_band_gap_in_HSE06_eV": 0.43, "stable_charges": [2, 1, 0], "further_charges_may_be_stable": true, "transition_levels": [{"charges": "+2/+1", "above_valence_band_eV": 0.3, "below_conduction_band_eV": 0.13}, {"charges": "+1/0", "above_valence_band_eV": 0.43, "below_conduction_band_eV": 0.01}], "formation_energy_with_fermi_level_at_valence_band_top_eV": {"+2": 0.56, "+1": 0.86, "0": 1.29}, "formation_energy_with_fermi_level_in_mid_gap_eV": 0.99, "growth_for_these_energies": {"favours_the_defect": "most", "chemical_potentials_from_elements_at_0_K_eV": {"Ta": -0.84, "Sb": 0.0}, "in_equilibrium_with": ["elemental Sb", "solid TaTe₂ from the Materials Project"]}, "unpaired_electrons": {"+2": 0, "+1": 1, "0": 2}}, "bader_charges": {"method": "Bader's partition of r²SCAN+rVV10's density in our DFT code, on VASP's structures and spins, in units of e. They are usually much smaller than formal charges.", "by_the_cell's_charge": {"+2": {"guest": 1.49, "atom_that_it_replaces": 0.59, "nearest_neighbours": [{"element": "Te", "count": 6, "mean_charge": -0.5, "in_the_perfect_crystal": -0.42}]}, "+1": {"guest": 1.39, "atom_that_it_replaces": 0.59, "nearest_neighbours": [{"element": "Te", "count": 6, "mean_charge": -0.52, "in_the_perfect_crystal": -0.42}]}, "0": {"guest": 1.32, "atom_that_it_replaces": 0.59, "nearest_neighbours": [{"element": "Te", "count": 6, "mean_charge": -0.53, "in_the_perfect_crystal": -0.42}]}}}, "second_code": {"method": "Our DFT code repeated the stable states in r²SCAN+rVV10 as single points on VASP's structures and spins, with its own PAW files and its own energies of the elements. It then searched each for a lower electronic state, with the spin free and the atoms held. The structures, the band edges, any change in a larger supercell and any hydrogen-like estimate are taken from the first calculation, so those aren't checked.", "levels_above_valence_band": {"(+2/+1)": {"VASP_eV": 0.3, "dft_eV": 0.3, "difference_as_percent_of_the_gap": -0.2}, "(+1/0)": {"VASP_eV": 0.43, "dft_eV": 0.41, "difference_as_percent_of_the_gap": -3.0}}, "formation_energy_from_the_elements_in_mid_gap": {"VASP_eV": 0.17, "dft_eV": 0.15, "difference_as_percent": -6.6}, "search_by_charge": {"+2": "It found no state more than 0.05 eV lower.", "+1": "It found no state more than 0.05 eV lower.", "0": "It found no state more than 0.05 eV lower."}}}, "HSE06": {"method": {"name": "HSE06 supercell at one k-point, with the atoms relaxed from where r²SCAN+rVV10 left them after a search in PBEsol, and corrected for its size, with r²SCAN+rVV10's changes of energy in a larger supercell of 95 atoms at four k-points", "program": "Our DFT code, after the semilocal runs in VASP 6.6.1, with our own scripts for the search, the relaxations and the size correction", "known_error": "As it's run here, against 33 measured levels of 4d and 5d metals on a site (21 in Si or Ge), this method was 0.12 eV off on average, or 10% of the gap (32% at worst), and mostly too high, where guessing mid-gap is 26% off. Any that it didn't find in the gap (6) count as at its edge. That passed our mark. For impurities of all sorts it missed our pass mark in Ge, since it lacked over a fifth of the levels and it often mistook the change from one guest to another: 30 levels were 24% of the gap off on average, and mostly too high. The tests of the method as it's run here weren't blind: the calculation, and our rules for which values count, were refined after results on those cases had been seen, though nothing was fitted to them."}, "values": {"host_band_gap_eV": 0.47, "stable_charges": [2, 1, 0], "further_charges_may_be_stable": true, "transition_levels": [{"charges": "+2/+1", "above_valence_band_eV": 0.28, "below_conduction_band_eV": 0.19}, {"charges": "+1/0", "above_valence_band_eV": 0.42, "below_conduction_band_eV": 0.05, "doubt": "One of its states may have a widely spread carrier, so it is less sure"}], "capture_of_a_carrier": {"check_of_the_relaxation_energy": {"method": "r²SCAN+rVV10 in VASP, on its own structures, corrected for each cell's size", "in_the_first_supercell_at_one_k_point_eV": 0.1, "in_95_atoms_with_four_k_points_eV": 0.06}, "charge_before": 1, "captures": "hole", "zero_phonon_line_eV": 0.28, "relaxation_energy_eV": 0.09, "mean_phonon_energy_meV": null, "huang_rhys_factor": null, "classical_barrier_to_nonradiative_capture_eV": null, "emission_peak_if_radiative_eV": 0.19, "emission_width_at_300_K_eV": 0.16}}}, "DD-RSH-CAM": {"method": {"name": "DD-RSH-CAM supercell at one k-point, with the atoms relaxed from where r²SCAN+rVV10 left them after a search in PBEsol, and corrected for its size, with r²SCAN+rVV10's changes of energy in a larger supercell of 95 atoms at four k-points", "program": "Our DFT code, after the semilocal runs in VASP 6.6.1, with our own scripts for the search, the relaxations and the size correction", "known_error": "As it's run here, against 31 measured levels of 4d and 5d metals on a site (21 in Si or Ge), this method was 0.17 eV off on average, or 13% of the gap (32% at worst), and mostly too high, where guessing mid-gap is 25% off. Any that it didn't find in the gap (6) count as at its edge. That passed our mark. It gave no value for 2 more. For impurities of all sorts it missed our pass mark in Ge, since it lacked over a fifth of the levels and it often mistook the change from one guest to another: 30 levels were 23% of the gap off on average, and mostly too high. The tests of the method as it's run here weren't blind: the calculation, and our rules for which values count, were refined after results on those cases had been seen, though nothing was fitted to them."}, "values": {"host_band_gap_eV": 0.28, "stable_charges": [2, 1, 0], "further_charges_may_be_stable": true, "transition_levels": [{"charges": "+2/+1", "above_valence_band_eV": 0.17, "below_conduction_band_eV": 0.11}, {"charges": "+1/0", "above_valence_band_eV": null, "below_conduction_band_eV": null}]}}}, "agreement": "The functionals r²SCAN+rVV10, HSE06 and DD-RSH-CAM agree that this defect can turn positive (a donor level), and that it is stable at a charge of +2, +1 and 0. A level counts here however deep it is, and needn't dope the crystal. Further charges may be stable in each. Of the levels that can be compared, (+1/0) differs most: r²SCAN+rVV10 and HSE06 put it 100% and 89% of the way up their gaps, and differ by 11% of the gap. Levels that aren't settled in DD-RSH-CAM are left out of this comparison, and may differ more. These results aren't independent: the hybrids start from r²SCAN+rVV10's structures and spins, or from each other's, and try no other charge, and r²SCAN+rVV10 takes HSE06's band edges.", "formation_energy_from_the_elements_in_mid_gap": {"about": "The guest comes from its element at 0 K, and any atom that it replaces returns to its own, so no compound limits their chemical potentials. The Fermi level is in the middle of HSE06's gap, and each method has its own lowest charge there. The elements have r²SCAN's structures and magnetic orders in each method, but for weak moments and moves worth under 0.05 eV, and any change that r²SCAN found in a larger supercell is added in each. Unless it's noted otherwise, the r²SCAN and rev-vdW-DF2 values are VASP's, shifted by our DFT code's difference from it on single points in r²SCAN. The HSE06 value comes from the same code and supercells as its levels, with no dispersion forces. The rev-vdW-DF2 value comes from single points in VASP on r²SCAN's structures and spins, at each charge within 0.5 eV of the lowest in r²SCAN. HSE06's and rev-vdW-DF2's formation energies haven't been checked against measurements. HSE06's value rests on elemental Ta, and a hybrid is poorly suited to a metal with partly filled d bands.", "r²SCAN+rVV10": {"program": "VASP, shifted towards our DFT code", "charge": 2, "energy_eV": 0.15}, "HSE06": {"program": "our DFT code", "charge": 2, "energy_eV": -0.02, "by_charge_with_fermi_level_at_valence_band_top_eV": {"+2": -0.5, "+1": -0.21, "0": 0.21}}, "rev-vdW-DF2": {"program": "VASP, shifted towards our DFT code", "charge": 2, "energy_eV": 0.47}, "agreement": {"on_the_sign": "too near zero to tell", "spread_eV": 0.49, "spread_as_percent_of_the_mean_size": 230}}, "explaining_quantities": {"about": "These are for the first supercell, and the charges that came out stable, except those whose energy is only an estimate. Each functional relaxes from the last one's structure, and stops once it's predicted to gain under 8 meV more (16 in r²SCAN, after its first step), so distances may be a few hundredths of an Å off its own minimum, or still the last one's. One k-point can split bonds that should be equal, by as much as 6% for a soft centre in a narrow gap, and so a splitting of that size doesn't show a real distortion. A guest's move off its site may be false too. Orbitals are Kohn–Sham ones at the supercell's one k-point, which misses the band edges, and count from that functional's own valence-band top with no correction for the cell's charge, so they aren't transition levels. The nearest atoms needn't all be bonded.", "host_band_edges_on_r²SCAN+rVV10's_structure_with_the_mean_potentials_aligned": {"r²SCAN+rVV10": {"valence_band_top_eV": 0.0, "conduction_band_bottom_eV": 0.26}, "HSE06": {"valence_band_top_eV": -0.16, "conduction_band_bottom_eV": 0.27}}, "host_static_permittivity_in_r²SCAN_principal_values": [32.1, 232.4, 232.4], "r²SCAN+rVV10": {"moments_and_shares": "within VASP's atomic spheres", "nearest_atoms_of_the_replaced_atom_Å": {"Te": [2.98, 3.01, 3.02, 3.16, 3.17, 3.17]}, "by_charge": {"+2": {"nearest_atoms_Å": {"Te": [2.81, 2.81, 2.82, 2.84, 2.86, 2.86]}, "guest_off_its_site_Å": 0.19, "largest_move_of_a_host_atom_Å": 0.32, "the_cell's_moment_μB": 0, "highest_filled_orbital": {"eV": -0.42, "percent_on_the_guest": 7}, "lowest_empty_orbital": {"eV": 0.28, "percent_on_the_guest": 48}}, "+1": {"nearest_atoms_Å": {"Te": [2.8, 2.82, 2.83, 2.87, 2.88, 2.9]}, "guest_off_its_site_Å": 0.16, "largest_move_of_a_host_atom_Å": 0.31, "the_cell's_moment_μB": 1, "moment_on_the_guest_μB": 0.64, "highest_filled_orbital": {"eV": -0.04, "percent_on_the_guest": 54}, "lowest_empty_orbital": {"eV": 0.34, "percent_on_the_guest": 26}}, "0": {"nearest_atoms_Å": {"Te": [2.81, 2.83, 2.83, 2.88, 2.88, 2.91]}, "guest_off_its_site_Å": 0.17, "largest_move_of_a_host_atom_Å": 0.31, "the_cell's_moment_μB": 2, "moment_on_the_guest_μB": 0.9, "highest_filled_orbital": {"eV": 0.22, "percent_on_the_guest": 30}, "lowest_empty_orbital": {"eV": 0.41, "percent_on_the_guest": 46}}}}, "HSE06": {"moments_and_shares": "Hirshfeld's and Voronoi's, in our DFT code", "nearest_atoms_of_the_replaced_atom_Å": {"Te": [2.97, 3.0, 3.0, 3.15, 3.16, 3.16]}, "by_charge": {"+2": {"nearest_atoms_Å": {"Te": [2.79, 2.8, 2.8, 2.81, 2.81, 2.82]}, "guest_off_its_site_Å": 0.22, "largest_move_of_a_host_atom_Å": 0.34, "the_cell's_moment_μB": 0, "highest_filled_orbital": {"eV": -0.39, "percent_on_the_guest": 4}, "lowest_empty_orbital": {"eV": 0.58, "percent_on_the_guest": 22}}, "+1": {"nearest_atoms_Å": {"Te": [2.8, 2.81, 2.81, 2.83, 2.84, 2.86]}, "guest_off_its_site_Å": 0.2, "largest_move_of_a_host_atom_Å": 0.32, "the_cell's_moment_μB": 1, "moment_on_the_guest_μB": 0.77, "highest_filled_orbital": {"eV": -0.06, "percent_on_the_guest": 36}, "lowest_empty_orbital": {"eV": 0.61, "percent_on_the_guest": 13}}, "0": {"nearest_atoms_Å": {"Te": [2.81, 2.82, 2.82, 2.85, 2.86, 2.88]}, "guest_off_its_site_Å": 0.19, "largest_move_of_a_host_atom_Å": 0.31, "the_cell's_moment_μB": 2, "moment_on_the_guest_μB": 1.25, "highest_filled_orbital": {"eV": 0.23, "percent_on_the_guest": 28}, "lowest_empty_orbital": {"eV": 0.68, "percent_on_the_guest": 11}}}}, "DD-RSH-CAM": {"moments_and_shares": "Hirshfeld's and Voronoi's, in our DFT code", "nearest_atoms_of_the_replaced_atom_Å": {"Te": [2.97, 3.0, 3.01, 3.16, 3.17, 3.17]}, "by_charge": {"+2": {"nearest_atoms_Å": {"Te": [2.79, 2.8, 2.8, 2.81, 2.83, 2.84]}, "guest_off_its_site_Å": 0.22, "largest_move_of_a_host_atom_Å": 0.35, "the_cell's_moment_μB": 0, "highest_filled_orbital": {"eV": -0.42, "percent_on_the_guest": 5}, "lowest_empty_orbital": {"eV": 0.39, "percent_on_the_guest": 28}}, "+1": {"nearest_atoms_Å": {"Te": [2.8, 2.81, 2.81, 2.84, 2.85, 2.87]}, "guest_off_its_site_Å": 0.2, "largest_move_of_a_host_atom_Å": 0.33, "the_cell's_moment_μB": 1, "moment_on_the_guest_μB": 0.76, "highest_filled_orbital": {"eV": -0.09, "percent_on_the_guest": 37}, "lowest_empty_orbital": {"eV": 0.43, "percent_on_the_guest": 14}}}}}, "structure": {"host": {"relaxed_in": "r²SCAN+rVV10", "relaxed_by": "our DFT code", "cell": {"a": 4.286, "c": 30.922}, "sites": [["Sb", "6c", 0, 0, 0.3973], ["Te", "3a", 0, 0, 0], ["Te", "6c", 0, 0, 0.2145]], "starting_structure": "a measured one from the Crystallography Open Database"}, "defect_in_r²SCAN+rVV10": {"supercell_vectors_Å": [[10.716, -3.712, 0.0], [-4.286, 2.475, -10.307], [0.0, 14.849, 0.0]], "the_16_nearest_atoms_from_the_guest_by_charge_Å": {"+2": [["Te", -1.97, -1.14, 1.65], ["Te", -0.04, 2.25, 1.69], ["Te", 1.94, -1.15, 1.69], ["Te", 1.99, 1.17, -1.65], ["Te", 0.03, -2.3, -1.69], ["Te", -2.0, 1.16, -1.69], ["Sb", 4.27, 0.01, 0.22], ["Sb", -2.08, -3.76, 0.14], ["Sb", -4.3, 0.04, 0.13], ["Sb", 2.16, 3.72, 0.22], ["Sb", -2.19, 3.75, 0.2], ["Sb", 2.15, -3.77, 0.16], ["Sb", -2.14, -1.24, -3.85], ["Sb", 0.0, 2.5, -3.83], ["Sb", 2.15, -1.23, -3.88], ["Te", 0.01, 4.93, -1.77]], "+1": [["Te", -0.03, 2.25, 1.67], ["Te", -1.98, -1.16, 1.65], ["Te", 1.95, -1.17, 1.68], ["Te", 2.01, 1.18, -1.69], ["Te", -2.01, 1.15, -1.72], ["Te", 0.02, -2.33, -1.74], ["Sb", 4.26, 0.01, 0.17], ["Sb", -4.29, 0.02, 0.1], ["Sb", -2.1, -3.75, 0.14], ["Sb", 2.17, 3.71, 0.21], ["Sb", -2.18, 3.73, 0.19], ["Sb", 2.15, -3.77, 0.13], ["Sb", 0.01, 2.49, -3.85], ["Sb", -2.12, -1.26, -3.88], ["Sb", 2.15, -1.25, -3.87], ["Te", 0.01, 4.93, -1.79]], "0": [["Te", -0.02, 2.24, 1.69], ["Te", 1.95, -1.13, 1.7], ["Te", -1.97, -1.16, 1.66], ["Te", 2.01, 1.18, -1.69], ["Te", -2.0, 1.16, -1.72], ["Te", 0.03, -2.34, -1.73], ["Sb", -4.27, 0.01, 0.1], ["Sb", 4.27, -0.01, 0.17], ["Sb", -2.15, 3.72, 0.2], ["Sb", -2.1, -3.76, 0.15], ["Sb", 2.17, 3.72, 0.23], ["Sb", 2.16, -3.75, 0.17], ["Sb", 2.12, -1.25, -3.83], ["Sb", -0.01, 2.49, -3.83], ["Sb", -2.12, -1.27, -3.84], ["Te", 0.02, 4.92, -1.78]]}}}, "notes": {"on all the methods": ["Charges from +2 to 0 were calculated, in a supercell of 50 atoms whose images lie 11.3 Å apart. There, at one mean-value k-point, away from Γ, VASP relaxed 26 defect structures with PBEsol, and then, with r²SCAN+rVV10, the best at each charge that the defect held. A relaxation stops, often at its first step in the second functional, once it is predicted to gain under 4 meV more in the first or 8 meV in the second (16 after its first step), and that gain is counted. One that runs out of steps may have up to 50 meV left. The size correction (after Kumagai and Oba) uses a static permittivity of 32 to over 200 by axis. Across a direct gap of only 0.29 eV that permittivity may be too large, and so the correction too small. It may also be unconverged. Of the structures in PBEsol, 12 began from random distortions, at charges of +2, +1 and 0. Where PBEsol left other forms near the best there, the lowest few were relaxed in r²SCAN+rVV10 too. That stage found no clearly lower state that is counted.", "Only the nearest neighbours are listed, so longer bonds may be left out.", "Every value leaves out spin–orbit coupling, which in r²SCAN+rVV10 narrows the host's gap by 0.16 eV (59%). It is strong in the 5d shell of Ta, so any level or spin that involves that shell is less sure.", "The host was relaxed with its symmetry kept. On a coarser k-mesh that both codes took, VASP's gap with the supercell's PAW files differs from our DFT code's in HSE06 by −0.080 eV (−18.4%), and in DD-RSH-CAM by −0.078 eV (−27.9%). The conduction-band bottom is set by our DFT code's gap, so depths below it from VASP's cells would change by as much against VASP's own.", "DD-RSH-CAM's share of exact exchange comes from the electronic permittivity in r²SCAN, and wasn't made self-consistent. Fitted to the screening in the random-phase approximation on r²SCAN's bands, its inverse range is 1.18 Å⁻¹.", "Spin–orbit coupling closes the host's gap in r²SCAN, or nearly does, and may invert its bands, so that gap's change may understate how far the edges move.", "The search can still miss a lower structure. In 91 settled defects of a random sample, twelve further random starting structures at each charge that they held lowered the least energy at some Fermi level by over 0.1 eV in 11, in r²SCAN's first supercell. The median of those falls was 0.4 eV (17% of the gap), and the largest 1.9 eV. Counting unstable charges too, 27 of 424 states fell by over 0.1 eV. This record's values include no such further random structures.", "To scale any error here, 0.1 eV is 23% of this crystal's gap in HSE06. The tests and other runs of ours that the methods' notes cite mostly used earlier builds of the programs."], "on r²SCAN+rVV10": ["Aligned by the mean electrostatic potential, HSE06's valence-band top lies 0.16 eV below r²SCAN+rVV10's, and its conduction-band bottom 0.02 eV above r²SCAN+rVV10's, whose gap is 0.26 eV with the supercell's settings. Unless it is said below, a deep level stays put while those edges move, so its depth changes by that edge's shift.", "With r²SCAN+rVV10, VASP also relaxed the states that are stable or nearly so in a larger supercell, of 95 atoms whose images lie 14.9 Å apart, and corrected them likewise. That changed their energies by +0.11 eV at +2, +0.15 eV at +1 and +0.12 eV at 0. In that cell they and the perfect crystal were last relaxed with four k-points in place of one, which by itself changed their energies by up to 0.27 eV, except that a state with a trapped or a widely spread carrier kept one, and takes that change from a state without it. The results include those changes, while the structures are the first cell's. Any other charge takes the change of the nearest one that was repeated. Counting from the valence-band top, the first cell alone gave (+2/+1) at 0.27 eV; (+1/0) not settled. A still larger cell might move the formation energy by up to as much again, either way.", "At a charge of 0 the electron has a wide orbital made of the band's own states, so that electron's energy is counted from the conduction-band bottom, and moves with it from r²SCAN to HSE06.", "At a charge of +2, it has 6 Te at 2.81 to 2.86 Å, where Sb had 6 Te at 3.00 to 3.17 Å. At a charge of +1, with one unpaired electron and 64% of the atoms' spin on one Ta, it has 6 Te at 2.80 to 2.90 Å, where Sb had 6 Te at 3.00 to 3.17 Å. At a charge of 0, with two unpaired electrons and 53% of the atoms' spin on one Ta, it has 6 Te at 2.81 to 2.91 Å, where Sb had 6 Te at 3.00 to 3.17 Å.", "Where Ta has a partly filled d or f shell, its levels are less sure, since r²SCAN misplaces such a shell. No run was made at a negative charge, since the search stops where PBEsol shows no level of the defect's own for more electrons, so such a state isn't ruled out.", "The charge +1 is stable by only 0.06 eV, which is within this method's error, so it may not be stable at all.", "The chemical potentials rest on energies at 0 K in r²SCAN+rVV10, by our DFT code, of the elements, the host and any competing phases, each relaxed within its symmetry and searched for lower magnetic states in small cells. Those phases were picked from lists of known and predicted crystals by earlier calculations and learned potentials' estimates, so one may have been missed. Unmeasured cells that seem to be only the host with a little of the guest weren't counted."], "on HSE06": ["Our DFT code then relaxed the perfect cell and three of the defect's structures in HSE06, on the same lattice but without dispersion forces. The perfect cell's atoms moved by up to 0.03 Å, which gained 0.04 eV, and the defect's structures were given the same moves beforehand. The valence-band top and the gap of 0.47 eV are HSE06's by our DFT code for the crystal's own cell, whose atoms were relaxed likewise, but on a k-mesh and with its symmetry kept. That widened the gap by 0.04 eV.", "A carrier that is widely spread in r²SCAN isn't shown to be localised in the hybrid. Such an electron's level is less sure, and for interstitial 3d metals in Si has come out too shallow.", "At each structure's end our DFT code searched for a lower electronic state, with the net spin free. The atoms were held in that search, so it can miss a state that is lower only once they have moved. For the states that count it found none more than 0.03 eV lower.", "With r²SCAN+rVV10, VASP also relaxed the states that are stable or nearly so in a larger supercell, of 95 atoms whose images lie 14.9 Å apart, and corrected them likewise. That changed their energies by +0.11 eV at +2, +0.15 eV at +1 and +0.12 eV at 0. In that cell they and the perfect crystal were last relaxed with four k-points in place of one, which by itself changed their energies by up to 0.27 eV, except that a state with a trapped or a widely spread carrier kept one, and takes that change from a state without it. HSE06 wasn't run in that cell, and its energies at those charges are given the same changes. Any other charge takes the change of the nearest one that was repeated.", "As the Fermi level rises through the gap, the defect's charge goes from +2 to +1, then 0. (+2/+1) lies 0.28 eV above the valence-band top and 0.19 eV below the conduction-band bottom. (+1/0) lies 0.42 eV above the valence-band top and 0.05 eV below the conduction-band bottom. No negative state was found to be stable in the gap.", "Counting from the valence-band top, the study from r²SCAN+rVV10's energies, in HSE06's gap of 0.43 eV on r²SCAN's structure, has (+2/+1) at 0.30 eV; (+1/0) at 0.43 eV.", "At a charge of +2, it has 6 Te at 2.79 to 2.82 Å, where Sb had 6 Te at 2.99 to 3.16 Å. At a charge of +1, with one unpaired electron and 69% of the atoms' spin on one Ta, it has 6 Te at 2.80 to 2.86 Å, where Sb had 6 Te at 2.99 to 3.16 Å. At a charge of 0, with two unpaired electrons and 60% of the atoms' spin on one Ta, it has 6 Te at 2.81 to 2.88 Å, where Sb had 6 Te at 2.99 to 3.16 Å.", "The defect's own relaxation in HSE06 gained 0.03 eV at +2, 0.03 eV at +1 and 0.03 eV at 0.", "At a charge of +1 the defect can capture a hole from the valence-band top, which frees 0.28 eV. The atoms then move, by 1.8 amu^½ Å in mass-weighted distance, and give 0.09 eV to phonons, so the emission peaks at 0.19 eV. Of that relaxation, 0.04 eV is the correction for the cell's size, mostly for the ions' polarisation beyond it. The motion and its forces are only those within the cell. They relax too little within the cell for the phonons' energy to be told from noise, but by a classical estimate the band is 0.16 eV wide at half its height at 300 K. As it came, that energy is 15 meV, for a Huang–Rhys factor of 6.0, which is only for information. The two states' parabolas cross 0.11 eV up, which is the classical barrier to capture without light. Any error in HSE06's gap passes into these energies. This isn't the light of a transition within Ta's own d or f shells, which wasn't calculated. With so little relaxation the barrier can't be told from noise either. This hybrid's light, as it's calculated here, wasn't checked against measurement.", "Where Ta has a partly filled d or f shell, its levels are less sure, since its starting structures and spins come from semilocal functionals, and a hybrid too can misplace such a shell. No run was made at a negative charge, since the search stops where PBEsol shows no level of the defect's own for more electrons, so such a state isn't ruled out. That near the valence-band top, and at so high a charge, (+2/+1) may not lie in the gap at all, given the error of the correction for the cell's size.", "The charge +1 is stable by only 0.07 eV, which is within this method's error, so it may not be stable at all."], "on DD-RSH-CAM": ["Our DFT code then relaxed the perfect cell and three of the defect's structures in DD-RSH-CAM, on the same lattice but without dispersion forces. The perfect cell's atoms moved by up to 0.01 Å, which gained 0.00 eV, and the defect's structures were given the same moves beforehand. The valence-band top and the gap of 0.28 eV are DD-RSH-CAM's by our DFT code for the crystal's own cell, whose atoms were relaxed likewise, but on a k-mesh and with its symmetry kept. That hardly changed the gap. DD-RSH-CAM's share of exact exchange falls from 100% at short range to 3% at long range, which is the inverse of the crystal's electronic permittivity, and is half way between at 0.4 Å.", "At each structure's end our DFT code searched for a lower electronic state, with the net spin free. The atoms were held in that search, so it can miss a state that is lower only once they have moved. For the states that count it found none more than 0.03 eV lower.", "With r²SCAN+rVV10, VASP also relaxed the states that are stable or nearly so in a larger supercell, of 95 atoms whose images lie 14.9 Å apart, and corrected them likewise. That changed their energies by +0.11 eV at +2, +0.15 eV at +1 and +0.12 eV at 0. In that cell they and the perfect crystal were last relaxed with four k-points in place of one, which by itself changed their energies by up to 0.27 eV, except that a state with a trapped or a widely spread carrier kept one, and takes that change from a state without it. DD-RSH-CAM wasn't run in that cell, and its energies at those charges are given the same changes. Any other charge takes the change of the nearest one that was repeated.", "As the Fermi level rises through the gap, the defect's charge goes from +2 to +1, then 0. (+2/+1) lies 0.17 eV above the valence-band top and 0.11 eV below the conduction-band bottom. (+1/0) isn't settled: at a charge of 0, a further electron may well be held like the one before it, but this method can't show by how much. It isn't known whether the defect can turn negative.", "Counting from the valence-band top, the study from r²SCAN+rVV10's energies, in HSE06's gap of 0.4 eV, has (+2/+1) at 0.30 eV; (+1/0) at 0.43 eV. That puts (+2/+1) 0.13 eV and (+1/0) 0.01 eV below HSE06's conduction-band bottom.", "At a charge of +2, it has 6 Te at 2.79 to 2.84 Å, where Sb had 6 Te at 2.99 to 3.17 Å. At a charge of +1, with one unpaired electron and 69% of the atoms' spin on one Ta, it has 6 Te at 2.80 to 2.87 Å, where Sb had 6 Te at 2.99 to 3.17 Å.", "The defect's own relaxation in DD-RSH-CAM gained 0.02 eV at +2, 0.02 eV at +1 and 0.02 eV at 0.", "Where Ta has a partly filled d or f shell, its levels are less sure, since its starting structures and spins come from semilocal functionals, and a hybrid too can misplace such a shell. That near the valence-band top, and at so high a charge, (+2/+1) may not lie in the gap at all, given the error of the correction for the cell's size.", "These further numbers aren't settled. By DD-RSH-CAM's own states, at +2, +1 and 0, (+1/0) lies 0.01 eV inside the conduction band. The energy of so spread an electron depends on the cell. At its one k-point, the perfect crystal's lowest empty level lies 0.15 eV above the conduction-band bottom, and the electron gains up to 0.05 eV by exchange with itself."]}, "run_times": ["HSE06 single point, with a search for lower states, in our DFT code, 2 runs (50 atoms): 193 to 333 s each on 8 vCPUs (AMD EPYC, Intel Xeon).", "HSE06 relaxation, with a search for lower states, in our DFT code, 4 runs (50 atoms): 161 to 1,965 s each on 8 vCPUs (AMD EPYC, Intel Xeon).", "HSE06 band edges of the host in our DFT code (5 atoms): 8 s on 16 vCPUs (AMD EPYC).", "HSE06 relaxation of the host's own cell in our DFT code (5 atoms): 22 s on 8 vCPUs (Intel Xeon).", "HSE06 band edges of the host in our DFT code (5 atoms): 18 s on 8 vCPUs (Intel Xeon).", "DD-RSH-CAM single point, with a search for lower states, in our DFT code (50 atoms): 222 s on 8 vCPUs (AMD EPYC).", "DD-RSH-CAM relaxation, with a search for lower states, in our DFT code, 4 runs (50 atoms): 157 to 3,338 s each on 8 vCPUs (AMD EPYC, Intel Xeon).", "DD-RSH-CAM band edges of the host in our DFT code (5 atoms): 7 s on 16 vCPUs (AMD EPYC).", "DD-RSH-CAM relaxation of the host's own cell in our DFT code (5 atoms): 43 s on 8 vCPUs (Intel Xeon).", "DD-RSH-CAM band edges of the host in our DFT code (5 atoms): 16 s on 8 vCPUs (AMD EPYC).", "HSE06 single point of a reference in our DFT code, 2 runs (1 to 2 atoms): 13 to 18 s each on 8 vCPUs (AMD EPYC).", "r²SCAN+rVV10 single point, with a search for lower states, in our DFT code, 4 runs (50 atoms): 80 to 489 s each on 8 vCPUs (AMD EPYC, Intel Xeon).", "r²SCAN+rVV10 single point of a reference in our DFT code, 2 runs (1 to 2 atoms): 6 s each on 8 vCPUs (Intel Xeon)."]}